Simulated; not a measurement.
{"formula": "TiMnSi", "space_group": "Pnma", "property": "plasma frequency and Fermi velocity", "method": {"name": "r²SCAN", "program": "The DFT code and BoltzTraP2 26.3.1", "known_error": "In our tests on 28 metals, its plasma frequencies missed the measured ones by 13% in the median and were mostly too high, most of all in the magnets Fe and FeSn, at 1.7 and 2.6 times the measured."}, "notes": ["BoltzTraP2 interpolated the bands from 3762 irreducible k-points. The sums over the Fermi surface are at 300 K, without spin–orbit coupling. The plasma frequency is Drude's, unscreened. All electrons are taken to have one mean free path λ, which isn't calculated. Correlations that make electrons heavier are left out.", "These are the figures of the magnetic order that is given, and can change much with that order.", "The remaining notes are on the crystal's structure and ground state.", "r²SCAN can give a metal moments that are too large, or that the real one lacks, and can choose the wrong order."], "caution": "Some of these results are doubtful; see the notes after them.", "structure": {"cell": {"a": 6.188, "b": 3.689, "c": 7.439}, "sites": [["Ti", "4c", 0.0309, 0.25, 0.1779], ["Mn", "4c", 0.146, 0.25, 0.5591], ["Si", "4c", 0.2604, 0.25, 0.869]], "relaxed_in": "r²SCAN", "starting_structure": "a calculated one from the Alexandria database"}, "values": {"plasma_frequency_eV": 0.9, "rms_fermi_velocity_1e5_m_per_s": 1.51, "resistivity_times_mean_free_path_1e-16_ohm_m2": 101, "lowest_plasma_frequency_eV": 0.85, "highest_plasma_frequency_eV": 0.94, "resistivity_times_mean_free_path_along_best_axis_1e-16_ohm_m2": 91.6, "resistivity_times_mean_free_path_along_worst_axis_1e-16_ohm_m2": 107}, "ground_state": {"method": "r²SCAN", "program": "dft", "energy_above_hull_meV_per_atom": 13, "magnetic_order": "antiferromagnetic"}, "notes_on_the_results": {"notes": ["The plasma frequency is 0.94 eV along b, 0.90 along a and 0.85 along c, with a root mean square of 0.90. On their own k-mesh, these sums have 0.19 states per eV and atom at the Fermi level.", "The resistivity times λ is 91.6 × 10⁻¹⁶ Ω m² along b, 106 along c and 107 along a, with a harmonic mean of 101.", "In this method it has few carriers, whose number rests on a slight overlap of the bands, so these figures are only rough.", "The remaining notes are on the crystal's structure and ground state.", "The crystal lies 13 meV per atom above another structure of this formula, one built by analogy with a form of TiReSi, in space group P-62m."]}, "run_times": {"this_property": ["r²SCAN single point with band energies, 15 runs (12 atoms, 500 k-points, spin-polarised): from 28 s (bands at 216 k-points) to 3.6 min (bands at 676 k-points) on 16 vCPUs (AMD EPYC), summing to 17 min.", "BoltzTraP2, band interpolation and Boltzmann transport, 4 runs (12 atoms): from 4 s (12 bands, 84 irreducible k-points) to 11 s (14 bands, 1,352 irreducible k-points) on 4 vCPUs (Intel Xeon), summing to 24 s.", "BoltzTraP2, band interpolation and Boltzmann transport (12 atoms, 14 bands, 3,762 irreducible k-points): 50 s on 32 vCPUs (AMD EPYC).", "Together these used 4.9 vCPU-hours."]}}